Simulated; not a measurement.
{"formula": "TaCuZnGa", "space_group": "Pmmm", "property": "optical response and colour of a metal", "method": {"name": "r²SCAN", "program": "dft", "known_error": "In our tests on 21 metals, its reflectance near 633 nm missed the measured one by 4 percentage points in the median, but by 19 to 28 in copper, TiN and AuAl₂, and in an earlier test by 38 in VN."}, "notes": ["The spectrum is that of independent particles, without local fields or spin–orbit coupling. The free electrons' damping isn't calculated, but taken as 0.1 eV. The transitions between bands are smeared by 0.1 eV, and their lifetimes, which would smooth peaks and dips, are left out.", "A reflectance is a flat surface's at normal incidence, and the colour is that of its mirror reflection in daylight. They and ε are means over polarisations. The film is free-standing and has that mean ε, and the sunlight is AM1.5G. The sphere is far smaller than the wavelength, and a value for a range is a mean over photon energy. The dip is the lowest clear local minimum from 390 to 750 nm, and its place is only rough.", "r²SCAN puts the filled d bands of Cu too high, so any transitions from them begin too low, in a true metal by some tenths of an eV.", "The lowest plasmon is taken as the first energy at which ε₁ rises through zero with an ε₂ under 2, or under 5 if that zero is sharp. The strongest peak of energy loss can lie far higher. Over 8 eV ε₁ often grazes zero, so the plasmon can be many eV wide, and another zero could have counted. Its energy hasn't been tested against measurement."], "structure": {"cell": {"a": 3.794, "b": 3.824, "c": 3.968}, "sites": [["Ta", "1a", 0, 0, 0], ["Cu", "1g", 0, 0.5, 0.5], ["Zn", "1d", 0.5, 0, 0.5], ["Ga", "1f", 0.5, 0.5, 0]], "relaxed_in": "r²SCAN", "starting_structure": "a calculated one from the Alexandria database"}, "values": {"unscreened_plasma_energy_of_free_electrons_eV": 4.71, "least_unscreened_plasma_energy_over_polarisations_eV": 4.16, "polarisation_of_plasmon_and_onset": "along a", "lowest_plasmon_eV": 16.4, "interband_onset_eV": null, "reflectance_percent": {"450 nm": 47, "550 nm": 41, "633 nm": 40, "650 nm": 40}, "permittivity_at_633_nm": {"ε1": 6.1, "ε2": 12}, "dip_in_reflectance": {"wavelength_nm": 610, "reflectance_percent": 39}, "interband_ε2": {"0.5 eV": 21, "0.75 eV": 21, "1 eV": 20, "1.25 eV": 16, "1.5 eV": 14, "2 eV": 12, "3 eV": 16, "5 eV": 12}, "colour_CIELAB": {"L*": 70, "a*": 0, "b*": -6, "C*": 6}, "sunlight_absorbed_by_an_opaque_piece_percent": 51, "daylight_through_a_10_nm_film_percent": 32, "width_of_hyperbolic_range_eV": 0.0, "absorption_of_a_small_sphere_in_water_um2_per_um3": {"400 to 700 nm": 12, "700 to 1350 nm": 7.8}, "mean_interband_ε2_from_800_to_2500_nm": 19}, "ground_state": {"method": "r²SCAN", "program": "dft", "energy_above_hull_meV_per_atom": 84, "magnetic_order": "none"}, "notes_on_the_results": {"notes": ["The free electrons' plasma energy is 4.71 eV (5.0 along a, 4.9 along b and 4.2 along c). The plasmon is given for light polarised along a, where the crystal conducts best. That polarisation's ε₁ first rises through zero at 1.29 eV, but with an ε₂ of 16 that is too damped to count as a plasmon. The lowest zero that is sharp, or has little loss, is the plasmon at 16.40 eV.", "Up to 8 eV, the mean ε₂ of the transitions between bands has a local peak of 17 at 2.8 eV. For light polarised along a, the ε₂ of the transitions between bands is already over 1 at 0.3 eV, the lowest energy that is looked at, so no onset is given. A clear window, in which it stays under 1 just above the plasmon, is looked for only where the plasmon lies under 5 eV.", "At 633 nm, depending on the polarisation, it reflects 43% along a, 40% along b and 37% along c, a contrast of 6 points.", "The absorption of a small sphere of it in water has no strong, clear peak between 0.5 and 5 eV, but rises to 40 μm² per μm³ by 5 eV. The sphere's plasmon needs ε₁ near −3.5 and a small ε₂.", "From 4.58 eV to 6.26 eV, ε₁ is negative for one polarisation and positive for another, and that is the widest of several such stretches. But to count as hyperbolic it has to be larger in size than ε₂ in both, and no such range is 0.05 eV wide. Within that stretch it comes nearest at 5.24 eV, where ε is −2.3 + 11i along a, 2.3 + 10i along b and 0.75 + 13i along c."]}, "run_times": {"this_property": ["r²SCAN single point with independent-particle optics (4 atoms, 1,024 k-points, 54 bands, k·p interpolation between the k-points): 52 s on 4 vCPUs (Intel Xeon)."]}}